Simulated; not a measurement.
{"material": "amorphous Sn₅₃In₄₇ oxide", "family": "amorphous oxide semiconductors", "design": {"base": "Sn", "second": "In", "second_percent": 47, "third": null, "third_percent": 0, "fourth": null, "fourth_percent": 0}, "nominal_atomic_percent": {"In": 17.0, "O": 63.83, "Sn": 19.17}, "method": "One cell of this glass, which learned potentials quenched from the melt and DFT then relaxed. One cell's values scatter about the glass's. Springs kept the hot anions from pairing. So fast a quench leaves more disorder than a real glass has, and the composition may really crystallise or unmix. VASP then calculated the cells in r²SCAN+rVV10 at one k-point, without spin. A cell counts as relaxed if no force is over 0.15 eV/Å. A learned potential proposes how the ions follow a strain or a field, and directions in which it slides are pinned. That can leave one cell's modulus a fifth too high. The moduli are Voigt's averages, an upper bound. Neighbours are counted within 1.32 times the cation's usual distance to its three nearest anions, and their means are over the cations. The mean bond length averages each kind of bond's median. The formation energy is from the elements' crystals and molecules, whose runs had their own cutoff and k-meshes, with no correction. The electrons' responses are plain r²SCAN's. The spectrum is of independent electrons on a finer mesh, with the empty bands raised by HSE06's shift. Tauc's line is fitted where α is 30,000 to 200,000 per cm, and no gap is given where it ends well below the cells' lowest transitions. The index is at 633 nm, from ε∞ in a finite field, with that spectrum's dispersion.", "check_against_measurements": {"summary": "Against measurements on dense films and bulk glasses of oxides and oxynitrides, this method's mean error, and its root-mean-square error in a change, were: density 1% low and 5% (45 cases); Young's modulus 18% low and 21% (29 cases); index 1% high and 3% (34 cases); dielectric constant κ 3% low and 37% (76 cases); Tauc gap 13% low and 23% (31 cases, and 1 with no value). Over amorphous materials of all sorts, they were 1% high and 2% for 50 bond lengths, and 1% high and 13% for 53 coordination numbers. No formation energy or thermal conductivity was compared.", "properties": {"density": {"bar": "met", "least_change_taken_as_resolved": "12%"}, "Young's modulus": {"bar": "missed, with an error in a change of 21% (23% among films), against a bar of 11% and 64% for predicting no change", "least_change_taken_as_resolved": "26%"}, "refractive index": {"bar": "missed, with an error in a change of 4.1% among films, against a bar of 3.5% and 19% for predicting no change", "least_change_taken_as_resolved": "7%"}, "dielectric constant κ": {"bar": "missed, with an error in a change of 37% (45% among films), against a bar of 15% and 90% for predicting no change", "least_change_taken_as_resolved": "57%"}, "mean bond length": {"bar": "missed, with an error in a change of 2.7% among films, against a bar of 2% and 22% for predicting no change", "least_change_taken_as_resolved": "4%"}, "mean coordination number": {"bar": "missed, with an error in a change of 13% (15% among films), against a bar of 10% and 69% for predicting no change", "least_change_taken_as_resolved": "17%"}}}, "atoms_in_the_cell": {"In": 16, "O": 62, "Sn": 19}, "density_g_per_cm3": 6.62, "youngs_modulus_gpa": 119.683, "mean_coordination": 5.886, "mean_bond_length_angstrom": 2.118, "formation_energy_ev_per_atom": -1.768, "bulk_modulus_gpa": 98.951, "shear_modulus_gpa": 46.088, "failures": [], "structure_from_the_learned_potential": {"cubic_cell_side_angstrom": 10.856, "positions_angstrom": {"In": [[3.712, 3.139, 9.979], [5.556, 10.855, 1.05], [2.764, 8.606, 1.362], [0.268, 6.28, 3.492], [3.055, 4.349, 5.58], [3.08, 6.612, 8.796], [9.149, 5.744, 0.65], [9.541, 3.417, 3.269], [8.673, 8.571, 2.09], [7.018, 0.657, 8.517], [9.103, 4.604, 8.622], [8.906, 0.742, 0.452], [0.528, 8.016, 9.575], [3.464, 10.235, 8.113], [0.425, 0.378, 2.738], [3.371, 5.803, 1.799]], "O": [[1.118, 6.282, 8.343], [4.711, 5.554, 9.558], [9.513, 7.163, 9.762], [4.877, 3.282, 6.279], [0.223, 4.428, 2.173], [6.903, 10.356, 10.345], [5.584, 3.136, 9.111], [5.982, 0.554, 4.777], [10.031, 2.962, 7.653], [9.399, 9.604, 0.226], [1.943, 2.914, 6.756], [3.336, 0.308, 6.177], [9.956, 7.049, 1.969], [5.428, 3.063, 3.353], [4.774, 7.385, 1.251], [10.771, 2.004, 4.56], [2.723, 2.812, 4.138], [3.847, 8.913, 3.149], [9.528, 5.958, 7.069], [7.044, 4.353, 4.827], [0.247, 1.403, 10.142], [7.5, 5.072, 10.165], [4.288, 0.563, 2.712], [4.597, 5.845, 3.58], [1.52, 5.738, 5.195], [6.756, 9.362, 2.784], [8.836, 10.676, 5.456], [2.836, 1.283, 9.09], [8.529, 9.901, 8.175], [8.21, 2.079, 4.354], [9.398, 10.317, 2.918], [4.996, 2.161, 0.623], [7.53, 1.831, 6.866], [5.606, 4.864, 1.108], [1.989, 1.679, 1.36], [7.542, 7.504, 0.638], [1.718, 3.61, 9.712], [7.929, 2.059, 10.006], [5.218, 8.809, 5.215], [10.382, 7.811, 5.05], [2.986, 3.93, 1.17], [3.772, 10.161, 0.165], [0.358, 0.76, 6.922], [10.072, 4.235, 10.438], [1.956, 7.02, 2.539], [7.168, 6.696, 3.536], [6.53, 7.688, 9.022], [9.494, 5.186, 4.431], [3.564, 5.14, 7.393], [7.751, 7.974, 6.213], [2.254, 7.241, 10.644], [0.118, 8.537, 7.475], [7.464, 4.552, 7.369], [3.853, 8.204, 7.723], [1.119, 9.913, 1.254], [5.893, 6.324, 6.456], [1.704, 9.734, 9.238], [1.908, 10.835, 4.094], [5.567, 10.229, 7.743], [7.957, 4.093, 1.858], [10.162, 1.926, 1.719], [7.28, 1.017, 1.843]], "Sn": [[1.729, 1.435, 5.442], [0.941, 2.221, 8.362], [5.812, 8.256, 7.102], [6.005, 6.526, 10.696], [0.656, 3.207, 0.618], [9.454, 1.662, 6.152], [4.091, 10.412, 4.467], [7.666, 0.184, 3.674], [9.396, 9.078, 6.444], [5.503, 4.674, 7.68], [1.937, 0.23, 10.69], [6.713, 3.326, 0.133], [0.434, 6.717, 6.547], [5.462, 7.782, 3.444], [6.361, 4.841, 3.024], [8.126, 8.711, 9.79], [6.336, 2.493, 5.253], [3.731, 2.437, 2.397], [7.961, 5.907, 5.745]]}}, "structure_relaxed_by_dft": {"cubic_cell_side_angstrom": 10.845, "positions_angstrom": {"In": [[3.717, 3.145, 9.955], [5.555, 10.839, 1.054], [2.757, 8.604, 1.362], [0.278, 6.281, 3.496], [3.065, 4.354, 5.569], [3.071, 6.587, 8.79], [9.138, 5.724, 0.666], [9.54, 3.417, 3.271], [8.654, 8.547, 2.103], [6.99, 0.665, 8.516], [9.121, 4.664, 8.612], [8.932, 0.739, 0.445], [0.514, 8.01, 9.58], [3.464, 10.223, 8.106], [0.43, 0.372, 2.733], [3.358, 5.803, 1.77]], "O": [[1.099, 6.271, 8.342], [4.705, 5.524, 9.561], [9.488, 7.131, 9.74], [4.876, 3.27, 6.273], [0.234, 4.435, 2.172], [6.88, 10.324, 10.331], [5.599, 3.111, 9.094], [5.976, 0.549, 4.764], [10.019, 2.993, 7.641], [9.393, 9.574, 0.224], [1.942, 2.922, 6.745], [3.33, 0.311, 6.174], [9.948, 7.036, 1.973], [5.42, 3.06, 3.346], [4.782, 7.385, 1.25], [10.758, 2.011, 4.569], [2.724, 2.8, 4.134], [3.832, 8.913, 3.143], [9.53, 5.982, 7.037], [7.038, 4.349, 4.82], [0.238, 1.398, 10.124], [7.494, 5.058, 10.156], [4.284, 0.563, 2.709], [4.581, 5.832, 3.576], [1.535, 5.75, 5.196], [6.739, 9.354, 2.785], [8.84, 10.674, 5.448], [2.835, 1.289, 9.077], [8.508, 9.89, 8.167], [8.201, 2.081, 4.343], [9.395, 10.296, 2.915], [4.999, 2.151, 0.615], [7.52, 1.827, 6.864], [5.598, 4.854, 1.108], [1.992, 1.672, 1.352], [7.535, 7.488, 0.643], [1.716, 3.618, 9.701], [7.932, 2.041, 9.997], [5.195, 8.793, 5.214], [10.374, 7.831, 5.033], [2.976, 3.924, 1.162], [3.764, 10.151, 0.168], [0.348, 0.761, 6.928], [10.065, 4.225, 10.434], [1.965, 7.023, 2.558], [7.156, 6.696, 3.526], [6.51, 7.67, 9.009], [9.482, 5.188, 4.421], [3.555, 5.1, 7.411], [7.732, 7.97, 6.199], [2.254, 7.217, 10.645], [0.115, 8.546, 7.477], [7.476, 4.561, 7.363], [3.837, 8.186, 7.719], [1.102, 9.9, 1.237], [5.868, 6.307, 6.442], [1.701, 9.718, 9.222], [1.902, 10.811, 4.095], [5.558, 10.215, 7.728], [7.952, 4.084, 1.855], [10.161, 1.93, 1.728], [7.291, 1.015, 1.832]], "Sn": [[1.725, 1.434, 5.439], [0.935, 2.236, 8.352], [5.793, 8.238, 7.092], [6.001, 6.51, 10.685], [0.668, 3.21, 0.625], [9.439, 1.672, 6.154], [4.086, 10.405, 4.463], [7.666, 0.186, 3.663], [9.38, 9.072, 6.443], [5.511, 4.659, 7.67], [1.933, 0.23, 10.668], [6.723, 3.309, 0.137], [0.45, 6.738, 6.538], [5.439, 7.77, 3.444], [6.351, 4.839, 3.021], [8.107, 8.695, 9.781], [6.332, 2.488, 5.241], [3.729, 2.433, 2.387], [7.951, 5.907, 5.733]]}}, "run_times": ["melt and quench on the learned potential PET-MAD-S 1.6, 3 runs (97 atoms): 3,631 to 4,503 s each on 16 vCPUs (AMD EPYC, Intel Xeon).", "r²SCAN+rVV10 relaxation in VASP, 6 runs (97 to 102 atoms): 365 to 2,524 s each on 16 vCPUs (AMD EPYC, Intel Xeon).", "r²SCAN response to a field in VASP, 4 runs (97 to 102 atoms): 1,375 to 3,496 s each on 16 vCPUs (AMD EPYC, Intel Xeon).", "r²SCAN+rVV10 force constants in VASP, 4 runs (97 to 102 atoms): 746 to 1,271 s each on 16 vCPUs (AMD EPYC, Intel Xeon).", "r²SCAN+rVV10 elastic constants in VASP, 6 runs (97 to 102 atoms): 1,210 to 1,534 s each on 16 vCPUs (AMD EPYC, Intel Xeon).", "HSE06 levels in VASP, 4 runs (97 to 102 atoms): 204 to 294 s each on 16 vCPUs (AMD EPYC, Intel Xeon).", "r²SCAN optical spectrum in VASP, 4 runs (97 to 102 atoms): 1,239 to 1,884 s each on 16 vCPUs (AMD EPYC, Intel Xeon).", "melt and quench on the learned potential PET-MAD-S 1.6 (with VASP's single points, to correct its pressure), 3 runs (102 atoms): 2,752 to 5,753 s each on 16 vCPUs (AMD EPYC, Intel Xeon)."]}